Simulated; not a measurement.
{"formula": "K2NaFeO3", "space_group": "Cmme", "property": "lattice thermal conductivity", "of": {"temperature_K": 300}, "method": {"name": "harmonic phonons by finite displacements in r²SCAN+U", "program": "Our DFT code for the forces and phonopy 4.13 for the interpolation, with our own scripts for the force constants and sums", "known_error": "In our tests of r²SCAN, 11 of 136 crystals with a measured structure had an imaginary mode, and in 7 crystals whose lowest mode was at 20i to 73i cm⁻¹, VASP's lay within 9 cm⁻¹ of it."}, "notes": ["Wavevectors q are in the reciprocal axes of the conventional cell.", "The remaining notes are on the crystal's structure and ground state.", "In our tests on oxides, the gap in r²SCAN with a U missed measured ones by 0.5 eV on average, and was about as often too wide as too narrow.", "r²SCAN+U can choose the wrong magnetic order, or give one to a crystal that really has none."], "values": {"conductivity_W_per_m_K": null}, "structure": {"cell": {"a": 6.209, "b": 10.982, "c": 6.671}, "sites": [["K", "4a", 0.25, 0, 0], ["K", "4g", 0, 0.25, 0.3433], ["Na", "4b", 0.25, 0, 0.5], ["Fe", "4g", 0, 0.25, 0.8342], ["O", "4e", 0.25, 0.25, 0], ["O", "8m", 0, 0.1063, 0.6862]], "relaxed_in": "r²SCAN+U (U = 2.5 eV on Fe)", "starting_structure": "a calculated one from the Materials Project"}, "ground_state": {"method": "r²SCAN+U", "program": "our DFT code", "energy_above_hull_meV_per_atom": 0, "magnetic_order": "antiferromagnetic"}, "notes_on_the_results": {"notes": ["No conductivity was calculated, since the Boltzmann equation needs every phonon to be real.", "There are imaginary modes at 2 of the 6 wavevectors that were calculated. The lowest calculated mode is 19i cm⁻¹ at q = (0, 0, 1/2). It has 57% of its kinetic energy on K and 28% on O, and moves the atoms mostly along a. So the crystal would probably distort at 0 K, unless zero-point motion prevents it. Heat can make such a structure stable, which harmonic phonons can't show."]}, "run_times": {"this_property": ["Our DFT code, r²SCAN+U single point, 62 runs (spin-polarised): from 35 s (28 atoms, 64 k-points) to 1.8 min (56 atoms, 32 k-points) on 16 vCPUs (AMD EPYC), summing to 64 min.", "Our DFT code, PBEsol+U single point (28 atoms, 24 k-points, spin-polarised): 17 s on 4 vCPUs (AMD EPYC).", "Our DFT code, PBEsol+U single point (28 atoms, 96 k-points, spin-polarised): 14 s on 16 vCPUs (AMD EPYC).", "Our DFT code, PBEsol+U relaxation (28 atoms, 24 k-points, spin-polarised, 6 steps): 14 s on 16 vCPUs (AMD EPYC).", "Our DFT code, PBEsol+U single point with band energies, 2 runs (28 atoms, 96 k-points, spin-polarised): 18 s (bands at 11 k-points) and 29 s (bands at 46 k-points) on 16 vCPUs (AMD EPYC).", "Our DFT code, PBEsol+U DFPT permittivity and Born charges with their ground state (28 atoms, 45 k-points, further k-points of its own for the field's response, spin-polarised): 50 s on 16 vCPUs (AMD EPYC).", "phonopy, phonon spectrum and thermal properties from given force constants (14 atoms): 4 s on 4 vCPUs (AMD EPYC).", "phonopy, phonon density of states from given force constants (14 atoms): 3 s on 4 vCPUs (AMD EPYC).", "Together these used 18 vCPU-hours."]}}